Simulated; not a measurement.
{"formula": "Tl3Co2PaO6", "space_group": "C2/m", "property": "altermagnetism and spin splitting", "method": {"name": "r²SCAN+U (U = 2.3 eV on Co)", "program": "dft", "known_error": "Its classing of a given order agreed with a second analysis for all 137 antiferromagnets in our tests, so it is as sure as the calculated order and structure."}, "notes": ["These values belong to the calculated collinear order, which may well not be the real one, and another order would have others.", "The values leave out spin–orbit coupling.", "The remaining notes are on the crystal's structure and ground state.", "Few compounds of Pa have been made, so a missing competing phase is likelier than usual.", "In our tests on oxides, the gap in r²SCAN with a U missed measured ones by 0.5 eV on average, and was about as often too wide as too narrow.", "With spin–orbit coupling a gap in r²SCAN+U is usually too narrow, so it needn't be nearer the real one than the gap without.", "r²SCAN+U can choose the wrong magnetic order, or give one to a crystal that really has none."], "values": {"is_altermagnet": false, "largest_spin_moment_within_a_sphere_μB": 2.63}, "structure": {"cell": {"a": 5.66, "b": 9.811, "c": 6.754, "beta": 106.08}, "sites": [["Tl", "2a", 0, 0, 0], ["Tl", "4g", 0, 0.329, 0], ["Co", "4h", 0, 0.1665, 0.5], ["Pa", "2d", 0, 0.5, 0.5], ["O", "4i", 0.2211, 0, 0.6686], ["O", "8j", 0.2239, 0.3322, 0.6702]], "relaxed_in": "r²SCAN+U (U = 2.3 eV on Co)", "starting_structure": "a calculated one from the Alexandria database"}, "ground_state": {"method": "r²SCAN+U", "program": "dft", "energy_above_hull_meV_per_atom": 124, "magnetic_order": "antiferromagnetic"}, "notes_on_the_results": {"notes": ["In the calculated order, spins are parallel out to 6.54 Å, and opposed in all of the Co–Co pairs at 6.76 Å and in all at 7.51 Å. The real crystal's pattern can be another.", "It isn't an altermagnet, since a translation takes one spin's atoms to the other's, which makes the two spins' bands the same at every k-point. None of the orders that were searched is one."]}}